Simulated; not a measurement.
{"material": "amorphous SiO₂/largely crystalline HfO₂ with an oxide layer of 75% C and 25% Lu", "family": "dipole layers between amorphous silica and largely crystalline hafnia", "design": {"dopant": "Lu", "codopant": "C", "share": 75}, "added_cations_1e14_per_cm2": {"C": 5.44, "Lu": 1.81}, "method": "Learned potentials made this structure. NEP89 quenched the two films, and PET-MAD relaxed them, and then, with every mass set to 25 u, melted the middle of the stack at 5000 K, held it at 3200 K for 4.5 ps, cooled it to 1400 K in 9 ps and then to 100 K, and relaxed it. r²SCAN at 500 eV (PAW, Γ point, dipole correction) then relaxed it for up to 12 steps, towards 0.12 eV/Å. Atoms tagged 0 stayed where the potentials put them, and those tagged 2 moved as one body. The undoped stacks' and crystalline oxides' values were calculated beforehand in the DFT code, with the same PAW files. A threshold shift is the vacuum step of a blank, which is the same stack with a layer of HfO₂, less this stack's. In trials with C alone, no chain of bonds joined the silica to the hafnia in 12 of 16 cells. The shift of such a cell is that of two separate faces with the oxide between them, and not of a bonded gate stack. About half of the carbon was free CO₂.", "check_against_measurements": "This method missed its check: for six elements, differences between mean shifts were 0.32 V off, where 0.25 was allowed and predicting no change gives 0.44. That supports a large change's direction, and not its size. The other quantities are unchecked. No measured shift was compared for C. No measured shift was compared for Lu.", "limits": "There is no silicon channel, gate metal or fixed charge, and the layer was put at the interface by hand. The potentials have no explicit long-range electrostatics. PET-MAD's energies favour large dipoles more than r²SCAN's do, so it probably exaggerates differences between layers. The slab's free faces can set its gap. The melt's height is fixed by an assumed volume for each oxide, which the added thickness mostly repeats.", "note": "This is one small glass. Its step scatters from glass to glass by 0.6 to 1.2 V, depending on the layer, so only the mean of many is a prediction. A state's shares are as the DFT code divides it among the atoms, and another division would give other shares.", "zero_of_the_shifts": "The blank only adds HfO₂ to HfO₂, which should shift nothing, yet its vacuum step lies 0.26 ± 0.05 V from that of the stack with no layer, for an unknown cause. So the zero of these shifts is unsure by about that much, and those from the blank were mostly more negative than the measured ones.", "threshold_shift_of_all_cells_V": {"mean": -0.466, "standard_error": 0.112, "cells": 119, "mean_from_the_stack_with_no_layer": -0.196}, "r2SCAN": {"vacuum_step_hafnia_less_silica_eV": -3.611, "slab_gap_eV": 2.27, "highest_filled_state_shares": {"Si": 0.04, "O": 0.91, "Hf": 0.0, "C": 0.0, "Lu": 0.05}, "lowest_empty_state_shares": {"Si": 0.0, "O": 0.39, "Hf": 0.6, "C": 0.0, "Lu": 0.0}, "threshold_shift_V": 2.132, "largest_force_left_eV_per_angstrom": 0.51, "dopants": {"C": {"effective_coordination_number": 2.29, "oxygen_bond_angstrom": 1.201, "share_of_its_oxygens_on_Si": 0.0, "share_of_its_oxygens_on_Hf": 0.43}, "Lu": {"effective_coordination_number": 3.98, "oxygen_bond_angstrom": 2.1, "share_of_its_oxygens_on_Si": 0.5, "share_of_its_oxygens_on_Hf": 0.12}}, "Si_O_Si_bridges": 46, "oxygens_on_one_Si": 4, "O_O_bonds": 0}, "structure_from_the_learned_potentials": {"cell_angstrom": [10.5, 10.5, 30.0], "elements": "Si O Si O O O O O O Si O O Si O O O Si O O O Si O O O Si O O O O O Si O Si Si Si Si Si Si O O O O O Si Si O O O Si O O Si O Si Si O O Si O Si O O O O Si O O O O O Si O O Hf O O O O O O O O Hf Hf O Hf O O Hf O O O O O O O O O Hf Hf Hf Hf Hf Hf Hf O Hf O O O O O Hf Hf Hf Hf O O O Hf O O O Hf O O O Hf O O O O O Hf Hf O O O O Hf O Hf O O C O C C C O Lu O O O C O O O O O O Lu O O O C O", "tags": "00101001100001000111111100000101000011100011011011010110011001000110111021122122111211212121211222121211122111121121221122221122221212211212122111111111111111111111111", "positions_angstrom": [[4.132, 8.754, 5.915], [2.688, 8.373, 5.213], [0.088, 8.576, 12.537], [7.721, 10.191, 6.276], [9.066, 8.147, 12.105], [3.812, 10.216, 6.523], [1.936, 1.716, 6.033], [3.769, 3.226, 10.039], [3.309, 6.966, 12.783], [5.612, 3.394, 6.627], [0.353, 2.418, 8.123], [10.269, 0.332, 6.629], [8.254, 7.881, 8.45], [9.34, 2.794, 10.317], [8.756, 3.938, 7.885], [3.432, 5.638, 8.333], [9.342, 2.672, 8.716], [1.614, 1.606, 10.511], [1.592, 4.728, 12.072], [6.186, 2.374, 10.548], [3.959, 7.81, 11.604], [5.866, 4.959, 10.277], [7.821, 2.75, 12.619], [1.37, 6.094, 9.749], [0.407, 1.832, 6.585], [3.043, 1.366, 8.303], [9.001, 9.326, 8.433], [4.945, 4.82, 6.203], [0.233, 7.231, 5.534], [0.962, 7.326, 12.035], [9.237, 6.753, 5.973], [3.277, 7.815, 10.078], [8.638, 3.799, 6.258], [2.546, 6.866, 8.958], [3.883, 5.871, 6.778], [1.753, 7.31, 6.06], [0.844, 5.885, 11.271], [6.729, 1.695, 11.893], [4.031, 0.674, 10.542], [9.83, 2.774, 5.758], [2.514, 5.866, 5.883], [5.71, 3.415, 8.231], [10.44, 1.746, 12.491], [1.236, 0.91, 11.93], [7.04, 8.724, 6.057], [5.109, 4.805, 12.772], [0.692, 9.896, 11.776], [8.46, 1.379, 8.239], [5.359, 3.531, 9.79], [8.017, 0.732, 11.454], [4.424, 7.41, 6.803], [8.574, 6.795, 11.332], [5.634, 8.903, 5.253], [5.931, 5.699, 11.735], [9.039, 2.03, 11.726], [9.16, 6.843, 7.596], [8.917, 5.226, 5.545], [3.076, 1.771, 9.835], [7.99, 7.298, 9.901], [3.354, 1.25, 6.734], [6.888, 8.104, 7.578], [0.167, 8.78, 14.13], [7.098, 3.296, 5.962], [4.581, 2.198, 6.223], [8.854, 0.055, 7.389], [2.666, 0.942, 12.779], [5.461, 1.067, 12.711], [1.863, 7.658, 7.68], [7.468, 5.986, 12.179], [5.441, 7.215, 11.397], [4.085, 0.372, 12.121], [8.114, 7.74, 5.31], [9.189, 1.561, 24.733], [6.849, 1.572, 19.519], [8.072, 5.131, 21.056], [6.38, 1.559, 24.783], [9.19, 5.064, 24.73], [8.076, 8.496, 21.06], [1.45, 3.31, 22.971], [3.945, 8.56, 24.734], [5.343, 5.042, 20.912], [0.449, 3.238, 19.086], [1.723, 8.769, 19.164], [10.484, 10.308, 24.359], [5.401, 1.55, 20.955], [4.261, 3.279, 20.687], [3.94, 1.566, 24.729], [5.672, 3.283, 19.123], [7.817, 1.561, 23.26], [5.332, 8.576, 20.91], [3.981, 6.809, 22.774], [2.965, 3.24, 19.139], [9.196, 8.562, 24.733], [1.04, 2.476, 15.133], [2.692, 6.8, 19.242], [3.937, 5.064, 24.734], [6.379, 5.059, 24.784], [3.975, 3.317, 22.774], [6.742, 4.969, 19.468], [5.234, 6.81, 24.36], [6.758, 8.708, 19.463], [2.569, 5.061, 23.258], [9.54, 3.321, 20.595], [9.42, 6.815, 20.744], [4.189, 6.835, 20.647], [6.7, 3.311, 22.97], [10.487, 6.81, 24.355], [1.352, 8.41, 17.323], [8.459, 6.684, 18.84], [0.096, 8.368, 20.422], [0.13, 1.589, 20.954], [9.226, 3.309, 22.776], [1.786, 4.88, 19.264], [1.606, 1.571, 19.486], [7.817, 5.061, 23.259], [4.231, 10.314, 20.68], [9.229, 10.309, 22.776], [1.13, 5.061, 24.781], [3.13, 4.425, 15.664], [9.548, 10.33, 20.615], [1.13, 1.559, 24.787], [6.386, 8.562, 24.785], [6.703, 10.309, 22.968], [5.229, 3.311, 24.357], [9.115, 0.742, 16.035], [7.189, 1.492, 17.08], [6.705, 6.812, 22.973], [5.237, 10.309, 24.358], [1.453, 10.311, 22.971], [3.98, 10.307, 22.777], [0.135, 5.262, 20.474], [9.23, 6.812, 22.773], [0.424, 10.447, 19.116], [2.572, 8.562, 23.26], [2.566, 1.561, 23.26], [2.845, 1.563, 21.13], [2.838, 4.986, 21.082], [1.456, 6.812, 22.966], [8.12, 1.589, 21.117], [10.48, 3.309, 24.36], [2.948, 10.406, 19.126], [7.822, 8.561, 23.261], [1.137, 8.559, 24.783], [2.85, 8.612, 21.094], [8.152, 1.098, 16.544], [6.092, 7.284, 14.821], [6.52, 8.345, 14.636], [8.397, 7.299, 17.628], [7.761, 4.49, 16.362], [1.652, 5.151, 17.207], [0.451, 7.598, 15.728], [9.737, 5.694, 11.119], [1.795, 1.528, 17.103], [1.637, 5.935, 15.128], [1.42, 2.011, 16.11], [7.56, 8.228, 17.512], [5.662, 10.35, 19.105], [9.151, 6.895, 16.72], [5.805, 6.811, 19.19], [8.14, 10.37, 19.224], [8.564, 4.027, 15.69], [3.148, 5.07, 13.395], [6.945, 4.948, 17.065], [4.148, 9.292, 12.253], [6.953, 9.41, 14.491], [2.173, 5.144, 16.021], [8.146, 3.305, 19.177]]}, "structure_after_r2SCAN": {"cell_angstrom": [10.5, 10.5, 30.0], "elements": "Si O Si O O O O O O Si O O Si O O O Si O O O Si O O O Si O O O O O Si O Si Si Si Si Si Si O O O O O Si Si O O O Si O O Si O Si Si O O Si O Si O O O O Si O O O O O Si O O Hf O O O O O O O O Hf Hf O Hf O O Hf O O O O O O O O O Hf Hf Hf Hf Hf Hf Hf O Hf O O O O O Hf Hf Hf Hf O O O Hf O O O Hf O O O Hf O O O O O Hf Hf O O O O Hf O Hf O O C O C C C O Lu O O O C O O O O O O Lu O O O C O", "tags": "00101001100001000111111100000101000011100011011011010110011001000110111021122122111211212121211222121211122111121121221122221122221212211212122111111111111111111111111", "positions_angstrom": [[4.132, 8.754, 5.915], [2.688, 8.373, 5.213], [-0.001, 8.583, 12.526], [7.721, 10.191, 6.276], [9.006, 8.184, 12.012], [3.812, 10.216, 6.523], [1.936, 1.716, 6.033], [3.79, 3.172, 10.097], [3.266, 6.796, 12.55], [5.612, 3.394, 6.627], [0.353, 2.418, 8.123], [10.269, 0.332, 6.629], [8.254, 7.881, 8.45], [9.338, 2.749, 10.329], [8.756, 3.938, 7.885], [3.432, 5.638, 8.333], [9.342, 2.672, 8.716], [1.616, 1.562, 10.511], [1.458, 4.601, 12.045], [6.186, 2.284, 10.51], [4.007, 7.754, 11.514], [5.895, 4.893, 10.309], [7.809, 2.625, 12.596], [1.403, 6.22, 9.889], [0.407, 1.832, 6.585], [3.043, 1.366, 8.303], [9.001, 9.326, 8.433], [4.945, 4.82, 6.203], [0.233, 7.231, 5.534], [0.798, 7.161, 12.411], [9.237, 6.753, 5.973], [3.364, 7.847, 10.001], [8.638, 3.799, 6.258], [2.546, 6.866, 8.958], [3.883, 5.871, 6.778], [1.753, 7.31, 6.06], [0.788, 5.864, 11.342], [6.722, 1.589, 11.845], [3.995, 0.586, 10.537], [9.83, 2.774, 5.758], [2.514, 5.866, 5.883], [5.71, 3.415, 8.231], [10.412, 1.581, 12.472], [1.231, 0.804, 11.884], [7.04, 8.724, 6.057], [5.193, 4.75, 12.805], [0.752, 9.763, 11.675], [8.46, 1.379, 8.239], [5.379, 3.478, 9.788], [8.006, 0.627, 11.398], [4.424, 7.41, 6.803], [8.534, 6.798, 11.282], [5.634, 8.903, 5.253], [5.98, 5.652, 11.748], [9.025, 1.92, 11.692], [9.16, 6.843, 7.596], [8.917, 5.226, 5.545], [3.08, 1.728, 9.836], [7.912, 7.283, 9.879], [3.354, 1.25, 6.734], [6.888, 8.104, 7.578], [-0.003, 8.958, 14.098], [7.098, 3.296, 5.962], [4.581, 2.198, 6.223], [8.854, 0.055, 7.389], [2.642, 0.841, 12.778], [5.45, 0.982, 12.679], [1.863, 7.658, 7.68], [7.505, 5.964, 12.201], [5.502, 7.174, 11.408], [4.068, 0.277, 12.108], [8.114, 7.74, 5.31], [9.366, 1.498, 24.441], [6.985, 1.519, 19.222], [8.228, 5.051, 20.783], [6.557, 1.496, 24.491], [9.367, 5.001, 24.439], [8.233, 8.426, 20.75], [1.627, 3.247, 22.68], [4.122, 8.497, 24.442], [5.51, 4.994, 20.611], [0.59, 3.17, 18.821], [1.845, 8.677, 18.85], [10.661, 10.245, 24.068], [5.554, 1.482, 20.663], [4.421, 3.224, 20.39], [4.117, 1.503, 24.437], [5.818, 3.226, 18.846], [7.994, 1.498, 22.968], [5.5, 8.529, 20.632], [4.158, 6.746, 22.482], [3.105, 3.176, 18.871], [9.373, 8.499, 24.442], [0.55, 2.684, 15.212], [2.864, 6.727, 18.966], [4.114, 5.001, 24.443], [6.556, 4.996, 24.492], [4.152, 3.254, 22.482], [6.905, 4.913, 19.162], [5.411, 6.747, 24.068], [6.909, 8.666, 19.161], [2.746, 4.999, 22.966], [9.681, 3.256, 20.298], [9.575, 6.729, 20.451], [4.363, 6.781, 20.35], [6.877, 3.248, 22.679], [10.664, 6.748, 24.064], [1.323, 8.219, 17.087], [8.644, 6.428, 18.56], [0.246, 8.284, 20.134], [0.279, 1.514, 20.666], [9.403, 3.246, 22.485], [1.927, 4.814, 19.012], [1.744, 1.499, 19.195], [7.994, 4.998, 22.968], [4.369, 10.249, 20.369], [9.406, 10.246, 22.484], [1.307, 4.998, 24.489], [3.153, 4.1, 15.486], [9.692, 10.26, 20.309], [1.307, 1.496, 24.495], [6.563, 8.499, 24.494], [6.88, 10.247, 22.676], [5.406, 3.248, 24.066], [9.056, 0.609, 15.713], [7.199, 1.468, 16.814], [6.882, 6.749, 22.681], [5.414, 10.246, 24.066], [1.63, 10.248, 22.68], [4.157, 10.244, 22.485], [0.299, 5.186, 20.239], [9.407, 6.749, 22.482], [0.567, 10.373, 18.836], [2.749, 8.499, 22.968], [2.743, 1.498, 22.969], [3.0, 1.486, 20.837], [3.015, 4.926, 20.813], [1.633, 6.749, 22.674], [8.272, 1.529, 20.823], [10.657, 3.246, 24.068], [3.082, 10.322, 18.81], [7.999, 8.498, 22.969], [1.314, 8.496, 24.491], [3.008, 8.552, 20.808], [8.132, 1.021, 16.25], [6.318, 7.204, 14.772], [6.522, 8.345, 14.672], [8.627, 7.088, 17.365], [7.349, 4.586, 15.859], [1.761, 5.014, 17.0], [0.558, 7.469, 15.359], [9.702, 5.721, 11.032], [1.771, 1.484, 16.794], [1.91, 5.834, 14.944], [1.161, 2.097, 15.995], [7.886, 8.103, 17.309], [5.798, 10.285, 18.81], [9.317, 6.636, 16.434], [5.97, 6.777, 18.913], [8.285, 10.326, 18.925], [7.917, 4.184, 14.949], [3.156, 4.894, 13.205], [6.776, 4.99, 16.813], [4.134, 9.198, 12.282], [6.715, 9.49, 14.612], [2.31, 4.957, 15.827], [8.293, 3.243, 18.88]]}, "run_times": ["melt and quench of 2 cells with the learned potential PET-MAD, 64 runs (167 atoms): 2,391 to 5,762 s each on 4 vCPUs (AMD EPYC, Intel Xeon).", "r²SCAN relaxation, 122 runs (167 atoms): 195 to 1,183 s each on 16 vCPUs (AMD EPYC, Intel Xeon).", "HSE06 single point, 4 runs (167 atoms): 502 to 599 s each on 16 vCPUs (AMD EPYC).", "r²SCAN relaxation (167 atoms): 534 s on 16 vCPUs (AMD EPYC)."]}